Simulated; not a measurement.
{"formula": "ZnIn2TeS3", "space_group": "P1", "property": "orbital make-up of the electronic states", "method": {"name": "r²SCAN+rVV10, with Löwdin's projections of the states", "program": "our DFT code", "known_error": "In our tests on 61 crystals, our DFT code and VASP agreed within 0.05 eV on a centre and 1 point on a share nine times in ten, but another choice of orbitals often changes a share by 10 to 60% of itself, and typically moves a centre by 0.1 eV, or by 0.3 for an early metal's d and 0.7 for a metal's p."}, "notes": ["Our DFT code projects the states on free atoms' orbitals, made orthogonal by Löwdin's method, and our own script averages over energy, so counts and shares are approximate.", "A shell's centre is the mean energy of the middle 80% of its filled states, over all its element's atoms, and its marks are the means around their 10% and 90% points. Its count includes its share of the bonds, so a formally empty shell has one too.", "In our tests against measurement (in arXiv:1505.05245 and arXiv:2007.11150), r²SCAN put the d states of Zn and Cd 1.6 to 3.2 eV too high.", "Energies are from the valence-band top, and states are counted down to −17 eV. A shell may have gaps between its marks, so its centre is a mean and needn't be a level. Weight in a distant band can pull a mark far out, and the centre too.", "The shares of the highest filled and the lowest empty state are means over any states that are degenerate with them. Those within 0.3 eV can differ, since a flatter band nearby can outweigh that state.", "The rest of the states lies in shells that aren't named, such as most elements' outer s, or in no orbital, as between the atoms. Most metals' empty p shells aren't projected on, so their neighbours' counts and shares take in part of that weight.", "These states are calculated without spin–orbit coupling, which would split In 5p and Te 5p.", "The remaining notes are on the crystal's structure and ground state.", "The gap in r²SCAN+rVV10 is typically 20 to 30% too narrow, by our tests."], "values": {"filled_shells": {"Zn 3d": {"electrons_per_atom": 10.0, "centre_eV": -6.53, "lower_mark_eV": -6.7, "upper_mark_eV": -5.9}, "In 5s": {"electrons_per_atom": 1.0, "centre_eV": -6.32, "lower_mark_eV": -12.7, "upper_mark_eV": -3.5}, "In 5p": {"electrons_per_atom": 1.6, "centre_eV": null, "lower_mark_eV": null, "upper_mark_eV": -1.6}, "Te 5s": {"electrons_per_atom": 1.8, "centre_eV": -10.48, "lower_mark_eV": -11.1, "upper_mark_eV": -6.1}, "Te 5p": {"electrons_per_atom": 4.4, "centre_eV": -1.95, "lower_mark_eV": -4.8, "upper_mark_eV": -0.5}, "S 3p": {"electrons_per_atom": 4.8, "centre_eV": -2.7, "lower_mark_eV": -5.5, "upper_mark_eV": -0.9}}, "shares_within_0.3_eV_of_the_valence_band_top_percent": {"Te 5p": 48, "S 3p": 41, "In 5p": 3, "Te 5s": 2, "Zn 3d": 1, "In 5s": 1, "the rest": 3}, "shares_within_0.3_eV_of_the_conduction_band_bottom_percent": {"In 5s": 36, "S 3p": 20, "Te 5p": 10, "In 5p": 3, "Te 5s": 3, "the rest": 28}, "shares_of_the_highest_filled_state_percent": {"S 3p": 46, "Te 5p": 46, "In 5p": 2, "Te 5s": 2, "Zn 3d": 1, "the rest": 3}, "shares_of_the_lowest_empty_state_percent": {"In 5s": 38, "S 3p": 16, "Te 5p": 9, "Te 5s": 3, "In 5p": 2, "the rest": 32}}, "structure": {"cell": {"a": 5.636, "b": 5.672, "c": 6.837, "alpha": 112.42, "beta": 112.2, "gamma": 91.64}, "sites": [["Zn", "1a", 0, 0, 0], ["In", "1a", 0.5124, 0.4818, 0.9941], ["In", "1a", 0.7378, 0.2176, 0.4791], ["Te", "1a", 0.1402, 0.6466, 0.703], ["S", "1a", 0.3581, 0.3534, 0.2422], ["S", "1a", 0.6344, 0.0946, 0.7533], ["S", "1a", 0.8934, 0.8575, 0.2417]], "relaxed_in": "r²SCAN+rVV10", "starting_structure": "a calculated one from the Open Quantum Materials Database"}, "ground_state": {"method": "r²SCAN+rVV10", "program": "our DFT code", "energy_above_hull_meV_per_atom": 46, "magnetic_order": "none"}, "notes_on_the_results": {"notes": ["Part of In 5p lies far down, among the s bands, which pull its lower mark down to −12.6 eV, and can pull its centre too, which comes out at −5.48 eV, so neither is given as a value."]}, "run_times": {"this_property": ["Our DFT code, r²SCAN+rVV10 single point with density of states (7 atoms, 5×5×5 k-mesh, 1,210-point k-mesh for the density of states): 55 s on 16 vCPUs (AMD EPYC)."]}}